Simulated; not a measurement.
{"formula": "BiGeSbO6", "space_group": "P312", "property": "phonon spectrum", "method": {"name": "harmonic phonons by finite displacements in r²SCAN", "program": "The DFT code for the forces and phonopy 4.13 for the interpolation, with our own scripts for the force constants and sums", "known_error": "In our tests of r²SCAN on insulators without moments, the highest optical frequency at Γ, without any longitudinal shift, was typically 1.3% from the measured one (91 crystals) and the entropy at 298 K 1.2% (62), with nine in ten within about 6 and 4%, but one soft polar mode was 30% too low."}, "notes": ["The force constants are from frozen waves at 8 distinct wavevectors, on a superlattice that is at least 14 Å across.", "The LO–TO splitting is from Born charges and ε∞ found by perturbation theory with r²SCAN.", "The optical frequencies at Γ are without the shift of the longitudinal modes.", "The sums over the modes are given whether or not the crystal survives to each temperature, and leave out anharmonicity and thermal expansion.", "An instability between the calculated wavevectors could be missed, as could a weak one to a uniform strain.", "The Debye temperature is that of a Debye spectrum with the same mean frequency, and can lie far from the usual one, which rests on the sound waves.", "The dispersion's lines are in the reciprocal axes of the conventional cell, and run from Γ up to the wave that doubles the primitive cell. A point with * is interpolated, which is least sure for the lowest branches, and can make a real mode imaginary. At ζ = 0 the longitudinal modes have their shift for that direction.", "The vibrations are calculated without spin–orbit coupling, which can shift them with such heavy atoms.", "The remaining notes are on the crystal's structure and ground state.", "With spin–orbit coupling a gap in r²SCAN is usually too narrow, so it needn't be nearer the real one than the gap without."], "values": {"has_imaginary_modes": false, "highest_frequency_cm-1": 709, "optical_frequencies_at_gamma_cm-1": [101, 101, 106, 159, 243, 243, 258, 304, 304, 340, 340, 352, 388, 388, 465, 506, 506, 537, 537, 605, 649, 681, 681, 694], "highest_longitudinal_frequency_at_gamma_cm-1": 709, "frequencies_at_zone_boundary_cm-1": {"L": [50, 78, 87, 90, 124, 147, 204, 229, 229, 249, 273, 286, 307, 363, 382, 423, 456, 490, 519, 529, 566, 589, 611, 639, 656, 694, 703], "M": [69, 77, 87, 92, 124, 147, 210, 215, 242, 279, 290, 298, 300, 347, 379, 431, 468, 487, 507, 574, 576, 591, 603, 650, 665, 689, 700], "A": [77, 77, 97, 97, 133, 150, 170, 213, 213, 308, 323, 323, 331, 337, 337, 451, 451, 519, 519, 560, 560, 590, 643, 647, 647, 686, 703]}, "dispersion_cm-1": {"(ζ, 0, 0)": {"ζ = 0": [0, 0, 0, 101, 106, 136, 159, 243, 244, 258, 304, 313, 340, 341, 352, 388, 454, 465, 506, 534, 537, 605, 649, 654, 681, 694, 709], "ζ = 1/4*": [40, 57, 94, 106, 116, 146, 151, 214, 244, 272, 312, 312, 332, 340, 352, 422, 462, 469, 503, 545, 555, 600, 635, 659, 668, 690, 704], "ζ = 1/2": [69, 77, 87, 92, 124, 147, 210, 215, 242, 279, 290, 298, 300, 347, 379, 431, 468, 487, 507, 574, 576, 591, 603, 650, 665, 689, 700]}, "(ζ, ζ, 0)": {"ζ = 0": [0, 0, 0, 101, 106, 136, 159, 243, 244, 258, 304, 313, 340, 341, 352, 388, 454, 465, 506, 534, 537, 605, 649, 654, 681, 694, 709], "ζ = 1/3*": [76, 80, 84, 121, 125, 129, 212, 224, 235, 276, 291, 306, 326, 329, 374, 455, 475, 478, 521, 534, 590, 592, 599, 644, 673, 682, 705], "ζ = 1/2": [69, 77, 87, 92, 124, 147, 210, 215, 242, 279, 290, 298, 300, 347, 379, 431, 468, 487, 507, 574, 576, 591, 603, 650, 665, 689, 700]}, "(0, 0, ζ)": {"ζ = 0": [0, 0, 0, 101, 101, 159, 169, 243, 243, 284, 304, 304, 340, 340, 352, 388, 388, 506, 506, 537, 537, 582, 649, 681, 681, 694, 698], "ζ = 1/4*": [46, 50, 83, 101, 107, 164, 166, 225, 231, 290, 314, 316, 337, 340, 346, 413, 435, 492, 524, 540, 546, 585, 647, 670, 670, 689, 702], "ζ = 1/2": [77, 77, 97, 97, 133, 150, 170, 213, 213, 308, 323, 323, 331, 337, 337, 451, 451, 519, 519, 560, 560, 590, 643, 647, 647, 686, 703]}}, "density_of_states": {"bin_width_cm-1": 40, "percent_of_modes": [0, 7, 8, 7, 3, 7, 5, 9, 6, 3, 3, 5, 6, 5, 7, 3, 8, 7]}, "mean_frequency_cm-1": 372, "mean_frequency_by_element_cm-1": {"Bi": 91, "Ge": 276, "Sb": 242, "O": 457}, "debye_temperature_of_the_mean_frequency_K": 714, "widest_gap_cm-1": 0, "zero_point_energy_meV_per_atom": 69.2, "vibrational_free_energy_meV_per_atom": {"50 K": 69, "100 K": 67, "200 K": 58, "298 K": 41, "600 K": -45, "1000 K": -214}, "vibrational_entropy_J_per_K_mol_atoms": {"50 K": 1.7, "100 K": 5.3, "200 K": 12.8, "298 K": 19.5, "600 K": 34.2, "1000 K": 46.3}, "isochoric_heat_capacity_J_per_K_mol_atoms": {"50 K": 3.3, "100 K": 7.6, "200 K": 14.5, "298 K": 18.6, "600 K": 23.0, "1000 K": 24.2}, "isochoric_specific_heat_at_298_K_J_per_g_K": 0.335, "mean_on_site_force_constant_N_per_m": {"Bi": 140, "Ge": 408, "Sb": 608, "O": 226}, "rms_displacement_along_one_axis_at_298_K_Å": {"Bi": 0.078, "Ge": 0.063, "Sb": 0.06, "O": 0.08}, "rms_displacement_along_one_axis_at_0_K_Å": {"Bi": 0.032, "Ge": 0.034, "Sb": 0.029, "O": 0.055}, "rms_displacement_by_axis_at_298_K_Å": {"Bi": {"c": 0.075, "perpendicular to c": 0.079}, "Ge": {"c": 0.072, "perpendicular to c": 0.058}, "Sb": {"c": 0.067, "perpendicular to c": 0.055}, "O": {"c": 0.084, "perpendicular to c": 0.078}}}, "structure": {"cell": {"a": 5.139, "c": 5.016}, "sites": [["Bi", "1a", 0, 0, 0], ["Ge", "1d", "1/3", "2/3", 0.5], ["Sb", "1f", "2/3", "1/3", 0.5], ["O", "6l", 0.0118, 0.3778, 0.2868]], "relaxed_in": "r²SCAN", "starting_structure": "a calculated one, made by putting other elements into a structure from the Materials Project or the Crystallography Open Database and relaxing it with the learned potential PET-OMat"}, "ground_state": {"method": "r²SCAN", "program": "dft", "energy_above_hull_meV_per_atom": 4, "magnetic_order": "none"}, "notes_on_the_results": {"notes": ["The zone's boundary is listed only where a wave doubles the cell. The softest mode there has 63% of its kinetic energy on Bi, 18% on Sb and 11% on O, and moves the atoms mostly perpendicular to c. Bi moves furthest.", "The spectrum has no gap wider than 6 cm⁻¹.", "The remaining notes are on the crystal's structure and ground state.", "Without spin–orbit coupling, a wide gap in r²SCAN of an oxide of Bi is typically within about 10% of the measured edge of absorption."]}, "run_times": {"this_property": ["r²SCAN single point, 13 runs (9 atoms, 192 k-points): 14 to 24 s each on 4 vCPUs (AMD EPYC), summing to 4.6 min.", "r²SCAN single point, 77 runs: from 7 s (18 atoms, 96 k-points) to 2.0 min (54 atoms, 32 k-points) on 16 vCPUs, summing to 54 min.", "r²SCAN DFPT permittivity and Born charges with their ground state (9 atoms, 96 k-points, further k-points of its own for the field's response): 29 s on 4 vCPUs (AMD EPYC).", "phonopy, phonon spectrum and thermal properties from given force constants (9 atoms): 4 s on 4 vCPUs (AMD EPYC).", "phonopy, phonon density of states from given force constants (9 atoms): 3 s on 4 vCPUs (AMD EPYC).", "phonopy, phonon dispersion from given force constants (9 atoms): 2 s on 4 vCPUs (AMD EPYC).", "Together these used 15 vCPU-hours."]}}